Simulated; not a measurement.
{"formula": "YIrZn11", "space_group": "C2/m", "property": "electric field gradients and quadrupole couplings", "method": {"name": "r²SCAN", "program": "dft", "known_error": "In our tests on 74 crystals, 83 quadrupole couplings of various elements lay typically 10% from the measured ones, and within 25% four times in five, though small ones can be far off."}, "notes": ["Spin–orbit coupling is left out, which can move the gradients at and beside Ir. In our tests it moved some heavy elements' by next to nothing, and Bi's in Bi₂Se₃ by over half."], "caution": "Some of these results are doubtful; see the notes after them.", "structure": {"cell": {"a": 5.088, "b": 12.57, "c": 6.641, "beta": 111.52}, "sites": [["Y", "2a", 0, 0, 0], ["Ir", "2c", 0, 0, 0.5], ["Zn", "2d", 0, 0.5, 0.5], ["Zn", "4e", 0.25, 0.25, 0], ["Zn", "8j", 0.1085, 0.3902, 0.2163], ["Zn", "8j", 0.1581, 0.1753, 0.3555]], "relaxed_in": "r²SCAN", "starting_structure": "a calculated one from the Alexandria database"}, "values": {"sites": null}, "ground_state": {"method": "r²SCAN", "program": "dft", "energy_above_hull_meV_per_atom": 29, "magnetic_order": "none"}, "notes_on_the_results": {"notes": ["The gradients are for atoms at rest. Vzz is the tensor's principal value of largest size, in 10²¹ V/m², and η its asymmetry. C_Q is the size of eQVzz/h, for ¹⁹¹Ir, which has spin 3/2 and Q = +816 mb (Stone, IAEA, INDC(NDS)-0833, 2021). A site's number counts its element's sites in the structure's order. None is given as a value, since a gradient at Ir didn't settle.", "The gradient at Ir didn't settle, since its Vzz of about −1.60 changes by 0.48 on a coarser mesh of k-points.", "Vzz at other sites: Y −5.00, Zn1 −8.76, Zn2 −1.37, Zn3 −5.24, Zn4 −4.62 (with η = 0.92, so of unsure sign).", "At another element's site that isn't called unsure, a coarser mesh of k-points may change the gradient by up to a quarter, or by 0.04 × 10²¹ V/m² where it is small."]}, "run_times": {"this_property": ["r²SCAN single point with electric field gradients, 2 runs (13 atoms, 800 eV cutoff): 55 s (450 k-points) and 2.1 min (1,120 k-points) on 16 vCPUs (AMD EPYC)."]}}